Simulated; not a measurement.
{"formula": "NiReF6", "space_group": "R-3", "property": "band gap", "method": {"name": "HSE06, without phonons or spin–orbit coupling", "program": "dft", "known_error": "In our tests on 44 magnetic insulators of 3d metals, HSE06 missed the measured gap, mostly an edge of absorption, by 0.7 eV on average, and was usually too wide."}, "notes": ["The least direct gap is taken within one spin.", "Excitations within a partly filled d shell can absorb light far below this gap.", "Spin–orbit coupling, which is left out, may change this gap.", "An atomic sphere holds only a third to three quarters of a 4d or 5d ion's spin.", "Coordinates of k are in the reciprocal axes of the conventional cell.", "The remaining notes are on the crystal's structure and ground state.", "The magnetic orders were compared without spin–orbit coupling, which is strong on Re, and can change which is lowest.", "r²SCAN+U can choose the wrong magnetic order, or give one to a crystal that really has none."], "structure": {"cell": {"a": 5.013, "c": 13.819}, "sites": [["Ni", "3a", 0, 0, 0], ["Re", "3b", 0, 0, 0.5], ["F", "18f", 0.0044, 0.3611, 0.2491]], "relaxed_in": "r²SCAN+U (U = 2.4 eV on Ni)", "starting_structure": "a calculated one, made by putting other elements into a structure from the Materials Project or the Crystallography Open Database and relaxing it with the learned potential PET-OMat"}, "values": {"band_gap_eV": 4.0, "gap_type": "between opposite spins", "valence_top_at": "zone-boundary point k = (0, 0.5, 1)", "conduction_bottom_at": "zone-boundary point k = (0, 0.5, 1)", "least_direct_gap_eV": 4.35, "least_direct_gap_at": "zone-boundary point k = (0, 0.5, 1)", "band_gap_with_spin_orbit_eV": null, "sizes_of_the_largest_moments_within_atomic_spheres_μB": {"Ni": 1.76, "Re": 1.51}}, "ground_state": {"method": "r²SCAN+U", "program": "dft", "energy_above_hull_meV_per_atom": 0, "band_gap_eV": 2.51, "band_gap_with_spin_orbit_eV": 2.19, "magnetic_order": "ferrimagnetic"}, "notes_on_the_results": {"notes": ["The valence top is in the majority spin, and the conduction bottom in the other.", "HSE06 with spin–orbit coupling isn't set up here for magnets. The change that the coupling makes in r²SCAN+U would leave a gap of 3.68 eV, but what it does to this partly filled shell there needn't hold in HSE06."]}, "run_times": {"this_property": ["HSE06 single point (8 atoms, 4×4×4 k-mesh, spin-polarised): 11 s on 16 vCPUs (AMD EPYC)."]}}